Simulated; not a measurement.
{"film": "amorphous InGaZnO₄ (cooled at 270 K/ps)", "defect": "one added H", "method": "Plane-wave PAW DFT in VASP 6.6.1, with the potentials In_d, Ga_d_GW, Zn, O and H, at 450 eV, in a periodic amorphous cell of about 72 metal atoms, made self-consistent at the one k-point (¼, ¼, ¼). Each run begins with a rough one in PBEsol, which in a charged cell gives a BRMIX warning, as it starts from neutral atoms. Every run is a single point at a structure that r²SCAN relaxed in our DFT code, in a cell that a learned potential had quenched. A defect's structure is a minimum from a search about one site. It needn't be the lowest there, nor its charge the stable one. The cell has one defect for about 100 O, and a uniform background cancels any charge. Its O are matched to the perfect film's by the least movement, which also names any vacant site, and a distance from the defect is from the nearest of that site and its H. The O K edge is the absorption of X-rays by one O's 1s electron, in the dipole approximation, as the mean of three polarisations. The cell is made self-consistent, without spin, with a whole 1s electron or half of one taken from that O and from the cell, in the meta-GGA r²SCAN or LAK. With that density held, the empty levels are found at four special k-points. A line's energy is its level, plus the cost in total energy of the whole hole in the same functional, plus one constant for each method, which puts crystalline ZnO's highest peak at 537.6 eV, the median of seven published spectra, which span 1.1 eV. Lines are Gaussians, 1 eV wide at half height, and there are no vibrations or excitations of a second electron. Everything is for 528 to 548 eV. The edge is where the cross-section first reaches 0.25 Mb, the mean energy is weighted by it, and a peak is a maximum that stands out by 3% of the highest. An initial-state shift is the depth of r²SCAN's 1s level with no hole, less the mean in the perfect cell. For that, the levels of the half of the atoms that lie furthest from the defect are aligned with the perfect cell's. The O is the hydroxyl's, or at a vacancy the one within 4 Å whose level the vacancy changes most, up or down. It's compared with the O at the same site of the perfect film. A film's spectrum would be the mean over all its O. The initial-state shifts aren't corrected for the charged defect's periodic images or background. In, Ga and Zn count as bonded to O within 2.65, 2.35 and 2.5 Å, and to H within 2.45, 2.2 and 2.25, and H to O within 1.3.", "film's_making": "The film is modelled by 8 cubic, periodic and stoichiometric cells of 168 atoms, with no surface and no hydrogen of their own. A learned potential cooled each from a melt, at 270 K/ps from 1,900 to 700 K, at no pressure. r²SCAN relaxed the cells to zero pressure, though a cube keeps a shear stress of about 1 GPa, and aged them: it put a vacancy (neutral, and +2) or a proton at each O, or a hydride beside each metal atom, relaxed, undid that and relaxed again, and kept any form that was over 0.04 eV lower with no O–O or metal–metal bond. A wider search can still find lower ones. A sputtered or ALD film isn't made so, and its structure may differ.", "known_errors": "At three sites in r²SCAN with a whole hole, a 3×3×3 mesh in place of the four k-points changed the cross-section by 1% on average, and moved the edge and peaks by at most 0.1 eV, though a faint peak can come or go. No larger cell was tried, and no second code has repeated a spectrum.", "lab_check": "Six measured peaks of crystalline β-Ga₂O₃, In₂O₃ and Mg(OH)₂ were compared with our nearest ones. On the scale that we had fixed beforehand, from the highest peaks of ZnO and MgO, r²SCAN's with a whole hole were 1.0 eV off on average, or 30% of the peaks' spacing, which misses our bar of 15%. That matched different peaks of MgO, so after seeing the spectra we set the scale here on ZnO alone. On it the miss is 0.5 eV (15%) with a whole hole in either functional, which is no fresh test. Half a hole does as well on the oxides, but gives no separate first peak in the hydroxide. The heights weren't checked, and we found no measured spectrum of a film like these or of a defect.", "series": "O K edges: added H atoms in amorphous InGaZnO₄ (cooled at 270 K/ps)", "cell": {"name": "cell 3, site 121", "atoms_with_no_defect": "In24 Ga24 Zn24 O96", "side_Å": 13.01, "film's_density_g/cm³": 5.75}, "charge": "+1", "hydrogen_is": "a hydroxyl", "atoms_within_4_Å_of_the_defect_or_described_below,_by_their_numbers_in_this_cell,_xyz_in_Å": "H 168: 0.00 0.00 0.00; O 164: 0.66 0.68 0.20; O 138: -1.17 -1.12 -1.30; In 14: 0.75 2.28 -1.34; Zn 49: 0.93 1.71 1.99; In 13: 2.78 -0.07 0.17; O 121: -1.32 2.21 -1.33; O 108: 2.06 -1.71 1.16; O 119: -1.20 -1.78 2.06; In 1: -2.20 -2.11 0.19; In 2: -1.69 0.52 -2.53; Zn 55: -1.97 2.41 0.46; O 86: 0.46 0.87 -3.06; O 82: -2.87 0.95 1.56; In 16: 0.52 -3.03 1.53; O 74: 2.78 1.93 -0.79; O 116: 2.78 -0.98 -1.85; Ga 47: -0.64 -2.81 -2.01; O 79: -0.49 3.10 1.68; In 6: -1.73 0.01 3.13; O 110: -0.53 -3.55 -0.28; Ga 35: 1.60 -0.61 -3.22; O 95: -0.01 1.03 3.50; O 111: 2.81 1.28 2.00", "about_this_form": ["A wider search in r²SCAN has since found a lower form at this site and charge.", "The film doesn't go back once this defect is undone, so its changes include a lasting rearrangement."], "O": "atom 164", "is": "a hydroxyl's O", "neighbours_(and_how_many_O_each_metal_has)": "Zn at 2.08 Å (4 O), In at 2.22 Å (6 O), In at 2.25 Å (6 O); H at 0.971 Å", "from_the_defect_Å": 0.97, "in_the_perfect_film": "Zn at 1.99 Å (4 O), In at 2.13 Å (5 O), In at 2.29 Å (5 O), In at 2.37 Å (6 O)", "moved_from_there_Å": 0.3, "initial-state_shift_in_r²SCAN_eV": 0.77, "of_which_the_change_from_the_perfect_film_eV": 0.83, "absorption_in_the_perfect_film": {"cross-section_in_Mb_at_every_0.5_eV_from_528_eV": {"r²SCAN, whole hole": "0.00 0.00 0.00 0.00 0.01 0.03 0.12 0.29 0.52 0.77 0.89 0.86 0.78 0.71 0.73 0.85 0.91 0.82 0.79 0.86 0.92 0.84 0.63 0.45 0.36 0.33 0.32 0.31 0.29 0.29 0.27 0.27 0.31 0.33 0.32 0.31 0.31 0.30 0.31 0.33 0.36", "r²SCAN, half a hole": "0.00 0.00 0.00 0.00 0.03 0.09 0.19 0.33 0.53 0.74 0.88 0.90 0.80 0.75 0.80 0.94 1.01 0.96 0.99 1.11 1.23 1.13 0.87 0.64 0.50 0.45 0.42 0.39 0.37 0.34 0.32 0.36 0.38 0.37 0.36 0.35 0.33 0.34 0.35 0.38 0.41", "LAK, whole hole": "0.00 0.00 0.00 0.00 0.01 0.04 0.13 0.30 0.51 0.74 0.86 0.83 0.77 0.73 0.76 0.85 0.86 0.78 0.76 0.82 0.87 0.80 0.61 0.45 0.36 0.33 0.32 0.30 0.27 0.28 0.27 0.27 0.31 0.32 0.31 0.31 0.30 0.30 0.31 0.33 0.36"}, "peaks_in_eV_(and_Mb)": {"r²SCAN, whole hole": "533.1 (0.90), 535.9 (0.91), 538.0 (0.92), 544.6 (0.33)", "r²SCAN, half a hole": "533.3 (0.91), 535.9 (1.01), 538.0 (1.24), 544.0 (0.38)", "LAK, whole hole": "533.1 (0.86), 535.8 (0.88), 538.0 (0.87)"}, "edge_eV": {"r²SCAN, whole hole": 531.41, "r²SCAN, half a hole": 531.24, "LAK, whole hole": 531.37}, "mean_energy_eV": {"r²SCAN, whole hole": 537.97, "r²SCAN, half a hole": 538.12, "LAK, whole hole": 537.96}}, "absorption_with_the_defect": {"cross-section_in_Mb_at_every_0.5_eV_from_528_eV": {"r²SCAN, whole hole": "0.00 0.00 0.00 0.00 0.00 0.00 0.00 0.00 0.01 0.04 0.10 0.20 0.37 0.60 0.86 1.15 1.21 1.03 1.02 1.13 1.14 1.15 1.10 0.89 0.80 0.76 0.61 0.45 0.38 0.37 0.36 0.34 0.31 0.30 0.29 0.32 0.37 0.37 0.34 0.34 0.34", "r²SCAN, half a hole": "0.00 0.00 0.00 0.00 0.00 0.00 0.00 0.00 0.02 0.06 0.10 0.19 0.31 0.41 0.52 0.70 0.84 0.88 0.90 0.93 1.00 1.18 1.38 1.40 1.38 1.21 0.91 0.69 0.59 0.54 0.50 0.47 0.40 0.35 0.36 0.42 0.43 0.41 0.40 0.39 0.39", "LAK, whole hole": "0.00 0.00 0.00 0.00 0.00 0.00 0.00 0.00 0.01 0.04 0.10 0.20 0.37 0.61 0.90 1.17 1.22 1.06 1.01 1.08 1.09 1.12 1.05 0.83 0.73 0.73 0.63 0.47 0.38 0.36 0.35 0.33 0.30 0.30 0.29 0.31 0.35 0.37 0.35 0.34 0.35"}, "peaks_in_eV_(and_Mb)": {"r²SCAN, whole hole": "535.8 (1.23), 538.6 (1.16), 546.2 (0.38)", "r²SCAN, half a hole": "539.3 (1.41), 545.8 (0.44)", "LAK, whole hole": "535.8 (1.24), 538.6 (1.12)"}, "edge_eV": {"r²SCAN, whole hole": 533.69, "r²SCAN, half a hole": 533.75, "LAK, whole hole": 533.68}, "mean_energy_eV": {"r²SCAN, whole hole": 539.22, "r²SCAN, half a hole": 539.92, "LAK, whole hole": 539.19}}, "change_from_the_perfect_film_eV": {"edge": {"r²SCAN, whole hole": 2.28, "r²SCAN, half a hole": 2.51, "LAK, whole hole": 2.31}, "mean energy": {"r²SCAN, whole hole": 1.25, "r²SCAN, half a hole": 1.81, "LAK, whole hole": 1.23}}, "run_times": ["r²SCAN ground state, with core levels and field gradients, in VASP, 2 runs (168 to 169 atoms): 626 to 702 s each on 16 vCPUs (AMD EPYC, Intel Xeon).", "r²SCAN single point with a core hole, and its absorption at that density, in VASP, 2 runs (168 to 169 atoms): 2,061 to 2,366 s each on 16 vCPUs (AMD EPYC).", "r²SCAN single point with half a core hole, and its absorption at that density, in VASP, 2 runs (168 to 169 atoms): 2,214 to 2,633 s each on 16 vCPUs (AMD EPYC, Intel Xeon).", "LAK single point with a core hole, and its absorption at that density, in VASP, 2 runs (168 to 169 atoms): 1,862 to 1,921 s each on 16 vCPUs (AMD EPYC, Intel Xeon).", "LAK ground state, with core levels and field gradients, in VASP, 2 runs (168 to 169 atoms): 500 to 549 s each on 16 vCPUs (Intel Xeon)."]}